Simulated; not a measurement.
{"formula": "CoRh2TeO8", "space_group": "Cmmm", "property": "plasma frequency and Fermi velocity", "method": {"name": "r²SCAN+U (U = 2.3 eV on Co)", "program": "The DFT code and BoltzTraP2 26.3.1", "known_error": "In our tests on 28 metals, its plasma frequencies missed the measured ones by 13% in the median and were mostly too high, most of all in the magnets Fe and FeSn, at 1.7 and 2.6 times the measured."}, "notes": ["BoltzTraP2 interpolated the bands from 14050 irreducible k-points. The sums over the Fermi surface are at 300 K, without spin–orbit coupling. The plasma frequency is Drude's, unscreened. All electrons are taken to have one mean free path λ, which isn't calculated. Correlations that make electrons heavier are left out.", "These figures depend on the U, and this method can leave a real Mott insulator metallic.", "These are the figures of the magnetic order that is given, and can change much with that order.", "The remaining notes are on the crystal's structure and ground state.", "The magnetic orders were compared without spin–orbit coupling, which is strong on Rh, and can change which is lowest.", "r²SCAN+U can choose the wrong magnetic order, or give one to a crystal that really has none."], "caution": "Some of these results are doubtful; see the notes after them.", "values": {"plasma_frequency_eV": 0.49, "rms_fermi_velocity_1e5_m_per_s": 1.73, "resistivity_times_mean_free_path_1e-16_ohm_m2": 388, "lowest_plasma_frequency_eV": 0.21, "highest_plasma_frequency_eV": 0.76, "resistivity_times_mean_free_path_along_best_axis_1e-16_ohm_m2": 183, "resistivity_times_mean_free_path_along_worst_axis_1e-16_ohm_m2": null}, "structure": {"cell": {"a": 6.431, "b": 6.476, "c": 6.164}, "sites": [["Co", "2a", 0, 0, 0], ["Rh", "4l", 0, 0.5, 0.245], ["Te", "2d", 0, 0, 0.5], ["O", "4g", 0.3084, 0, 0], ["O", "4h", 0.3029, 0, 0.5], ["O", "8n", 0, 0.1911, 0.2572]], "relaxed_in": "r²SCAN+U (U = 2.3 eV on Co)", "starting_structure": "a calculated one from the Alexandria database"}, "ground_state": {"method": "r²SCAN+U", "program": "dft", "energy_above_hull_meV_per_atom": 55, "magnetic_order": "antiferromagnetic"}, "notes_on_the_results": {"notes": ["The plasma frequency is 0.76 eV along a, 0.32 along b and 0.21 along c, with a root mean square of 0.49. On their own k-mesh, these sums have 0.033 states per eV and atom at the Fermi level.", "The resistivity times λ is 183 × 10⁻¹⁶ Ω m² along a, 672 along b and 1300 along c, with a harmonic mean of 388. A product of over 999 isn't given as a value, since it is only rough, and the k-mesh's noise can make it far too low.", "In this method it has few carriers, whose number rests on a slight overlap of the bands, so these figures are only rough.", "The remaining notes are on the crystal's structure and ground state.", "The crystal comes out as a metal with its U, which suits insulators: a U favours moments, and an order of charges or orbitals that would open a gap can be missed."]}, "run_times": {"this_property": ["r²SCAN+U single point with band energies, 60 runs (24 atoms, 384 k-points, spin-polarised): from 34 s (bands at 62 k-points) to 90 s (bands at 484 k-points) on 16 vCPUs (AMD EPYC), summing to 73 min.", "BoltzTraP2, band interpolation and Boltzmann transport, 5 runs (24 atoms): from 4 s (14 bands, 62 irreducible k-points) to 40 s (16 bands, 2,475 irreducible k-points) on 4 vCPUs (AMD EPYC), summing to 60 s.", "BoltzTraP2, band interpolation and Boltzmann transport, 2 runs (24 atoms, 16 bands): 2.6 min (6,728 irreducible k-points) and 16 min (14,050 irreducible k-points) on 32 vCPUs.", "Together these used 29 vCPU-hours."]}}